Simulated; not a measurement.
{"formula": "Rb2KPuCl6", "space_group": "P2_1/c", "property": "relaxed structure and formation energy", "method": {"name": "r²SCAN+rVV10", "program": "dft", "known_error": "On compounds of Pa to Cm in our tests, with or without rVV10, it missed over 50 measured formation enthalpies by 0.07 to 0.08 eV per atom and 147 volumes by 2.2% on average."}, "notes": ["A learned potential took the relaxation's first steps, and DFT finished it. No distortion of lower symmetry was looked for, except any that an order of spins or orbitals brings, so the crystal may be unstable against one.", "The values with spin–orbit coupling rest on a further run, with no atom moved and the spins started along c. All the others leave it out. With Pa to Cm we haven't tested the coupling's effect on the formation energy against measurement, and it can differ much between functionals and between programs.", "The hull is built from a list of measured and predicted phases of these elements, in the same method. Most of those were relaxed by a learned potential and then loosely by DFT, which in a few left the potential's cell as it was.", "In our tests the cohesive energies of Th to Cm missed by up to 1 eV per atom.", "The density takes Pu's mass number as 244.", "A label such as Cl1 counts that element's sites, in the structure's order.", "The formation energy is relative to bcc Rb, bcc K, distorted δ-Pu (not its usual form, antiferromagnetic in r²SCAN+rVV10, unlike the real metal) and Cl₂ molecules.", "Our list of phases has no other structure of this formula, so none was compared.", "A partly filled 5f shell has several states in r²SCAN, and a calculation can end in one that is up to 0.1 eV per atom above the lowest, with another gap and another ranking of the magnetic orders.", "The moments on plutonium are the spins alone, without the orbital moment, which opposes the spin and is usually as large or larger. The real moments on plutonium, and their order, may be quite different, or they may vanish. With five 5f electrons plutonium's real moment is about 1 μB at most, and with six it is zero, so a larger spin here doesn't mean a larger real moment.", "Plutonium has no stable isotope, so this crystal is radioactive.", "With spin–orbit coupling a gap in r²SCAN+rVV10 is usually too narrow, so it needn't be nearer the real one than the gap without.", "r²SCAN+rVV10 can choose the wrong magnetic order, or give one to a crystal that really has none."], "caution": "Some of these results are doubtful; see the notes after them.", "values": {"formation_energy_eV_per_atom": -2.401, "energy_above_hull_meV_per_atom": 31, "cohesive_energy_eV_per_atom": 3.82, "band_gap_eV": 1.16, "gap_is_direct": true, "least_direct_gap_eV": 1.16, "density_g_per_cm3": 3.38, "volume_Å3_per_atom": 32.73, "magnetic_order": "ferromagnetic", "kind_of_order_is_decided_in_this_method": false, "net_moment_μB_per_formula_unit": 5.0, "formation_energy_with_spin_orbit_eV_per_atom": -2.39, "band_gap_with_spin_orbit_eV": 1.0, "dimensions_of_bonding": 3, "is_polar": false, "nearest_neighbours_Å": {"Pu–Cl": 2.71, "K–Cl": 3.01, "Rb–Cl": 3.24}, "neighbours": {"Rb": "8 Cl at 3.24 to 3.89 Å [1 more Cl at 4.47 Å]", "K": "6 Cl (2 at 3.01, 2 at 3.05 and 2 at 3.06 Å) [KCl₆ octahedron, angles 86 to 94°]", "Pu": "6 Cl (2 at 2.71, 2 at 2.72 and 2 at 2.73 Å) [PuCl₆ octahedron]", "Cl1": "1 Pu at 2.71 Å, 1 K at 3.05 Å and 3 Rb (1 at 3.26, 1 at 3.50 and 1 at 3.78 Å)", "Cl2": "1 Pu at 2.72 Å, 1 K at 3.06 Å and 3 Rb (1 at 3.30, 1 at 3.48 and 1 at 3.89 Å)", "Cl3": "1 Pu at 2.73 Å, 1 K at 3.01 Å and 2 Rb at 3.24 and 3.26 Å"}, "lowest_mixture_of_other_formulas": [{"formula": "Rb2PuCl5", "space_group": "Pnma", "share_of_atoms": 0.8, "formation_energy_eV_per_atom": -2.468, "structure_is_from": "the Materials Project"}, {"formula": "KCl", "space_group": "Fm-3m", "share_of_atoms": 0.2, "formation_energy_eV_per_atom": -2.288, "structure_is_from": "the Materials Project"}], "energy_above_that_mixture_meV_per_atom": 31}, "structure": {"cell": {"a": 7.446, "b": 8.085, "c": 13.065, "beta": 123.67}, "sites": [["Rb", "4e", 0.2191, 0.0782, 0.7494], ["K", "2a", 0, 0, 0], ["Pu", "2d", 0.5, 0, 0.5], ["Cl", "4e", 0.1501, 0.1793, 0.4468], ["Cl", "4e", 0.2682, 0.715, 0.4395], ["Cl", "4e", 0.3774, 0.0422, 0.2625]], "relaxed_in": "r²SCAN+rVV10", "before_relaxation": {"source": "a calculated one from the Alexandria database", "space_group": "P2_1/c", "cell": {"a": 7.742, "b": 8.188, "c": 13.533, "beta": 124.8}, "sites": [["Rb", "4e", 0.227, 0.0667, 0.7504], ["K", "2a", 0, 0, 0], ["Pu", "2d", 0.5, 0, 0.5], ["Cl", "4e", 0.1634, 0.1865, 0.4441], ["Cl", "4e", 0.2636, 0.7217, 0.44], ["Cl", "4e", 0.3797, 0.0458, 0.269]]}}, "notes_on_the_results": {"notes": ["The magnetic order is undecided, since the lowest states are too close to rank with confidence.", "The band gap is direct, at the zone-boundary point k = (0, 0.5, 0.5). Both edges of the gap belong to the majority spin. The valence bands are as high at Γ, to within 0.01 eV. r²SCAN puts the filled 5f levels of plutonium too high and the empty ones too low, so the real gap may be much wider than r²SCAN's, as it was by 1.5 to 2 eV in our tests of three dioxides. Here k is in the reciprocal axes of the conventional cell."]}, "run_times": {"relaxation_and_ground_state": ["The learned potential PET-OMat, first guess at the structure, which DFT may not use (20 atoms): 10 s on 4 vCPUs (AMD EPYC).", "r²SCAN+rVV10 single point, 12 runs (spin-polarised): from 22 s (20 atoms, 12 k-points, light settings) to 14 min (40 atoms, 32 k-points) on 16 vCPUs, summing to 47 min.", "r²SCAN+rVV10 relaxation, 2 runs (spin-polarised): 5.8 min (40 atoms, 12 k-points, 2 steps) and 7.5 min (20 atoms, 18 k-points, 8 steps) on 16 vCPUs (Intel Xeon).", "r²SCAN+rVV10 single point with band energies, 3 runs (20 atoms, spin-polarised): from 3.1 min (12 k-points, bands at 17 k-points) to 13 min (64 k-points, bands at 28 k-points) on 16 vCPUs (Intel Xeon), summing to 24 min.", "r²SCAN+rVV10+SOC single point with band energies, 2 runs (20 atoms, 12 k-points): 13 min (bands at 17 k-points) and 31 min (with a search for the band edges over many further k-points) on 16 vCPUs (Intel Xeon).", "Together these used 35 vCPU-hours."]}}